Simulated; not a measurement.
{"formula": "TlP5", "space_group": "Pmc2_1", "property": "Seebeck coefficient against doping and temperature", "of": {"carriers": "holes"}, "method": {"name": "Boltzmann equation at a constant relaxation time, on r²SCAN's bands with spin–orbit coupling", "program": "The DFT code and BoltzTraP2 26.3.1", "known_error": "In our only tests with gaps over 1 eV in r²SCAN, on three oxides and TiCoSb, whose gaps reach 2.2 eV, it fell short of all 14 measured coefficients, typically by a third. Our checks add no k-points between the lines that a note describes, so a value can occasionally be off by several times what they show, above all where many bands cross near an edge, as in a supercell."}, "notes": ["Each mass is that of one parabolic band with as many holes and the same conductivity or Seebeck coefficient.", "The values without an axis are for grains of all orientations side by side.", "While one sign of carrier conducts, the coefficient depends on how the relaxation time changes with energy, and not on its length. The second set of values has scattering in proportion to the density of states, which in doped crystals missed measurements by more, nearly always falling short, and sometimes had the wrong sign.", "Doping only moves the Fermi level in the static crystal's bands, which is crude at 10²¹ per cm³. Phonon drag and polarons are left out, and whether the crystal can be so doped or so heated isn't calculated.", "The remaining notes are on the crystal's structure and ground state.", "The gap in r²SCAN is typically 20 to 30% too narrow, by our tests."], "caution": "Some of these results are doubtful; see the notes after them.", "values": {"net_doping_per_cm3": [1e+18, 1e+19, 1e+20, 1e+21], "seebeck_coefficient_microvolt_per_K": {"300 K": [617, 420, 235, 93], "600 K": [724, 526, 330, 149], "900 K": [746, 572, 375, 183]}, "seebeck_coefficient_with_scattering_by_density_of_states_microvolt_per_K": {"300 K": [536, 339, 155, 49], "600 K": [650, 452, 259, 99], "900 K": [653, 515, 319, 140]}, "seebeck_coefficient_by_axis_microvolt_per_K": {"a": {"300 K": [642, 445, 259, 105], "600 K": [740, 541, 344, 155], "900 K": [768, 577, 379, 183]}, "b": {"300 K": [606, 409, 222, 71], "600 K": [704, 505, 310, 130], "900 K": [726, 555, 358, 168]}, "c": {"300 K": [577, 380, 192, 86], "600 K": [709, 511, 318, 164], "900 K": [698, 586, 391, 212]}}, "conductivity_over_relaxation_time_1e18_per_ohm_m_s": {"300 K": [0.018, 0.18, 1.7, 13], "600 K": [0.014, 0.14, 1.3, 12], "900 K": [0.011, 0.11, 1.1, 10]}, "conductivity_over_relaxation_time_by_axis_1e18_per_ohm_m_s": {"a": {"300 K": [0.025, 0.25, 2.4, 24], "600 K": [0.023, 0.23, 2.3, 21], "900 K": [0.02, 0.2, 1.9, 18]}, "b": {"300 K": [0.019, 0.19, 1.8, 12], "600 K": [0.013, 0.13, 1.2, 9.7], "900 K": [0.0098, 0.096, 0.94, 8.0]}, "c": {"300 K": [0.0098, 0.097, 0.84, 4.4], "600 K": [0.0057, 0.057, 0.55, 4.4], "900 K": [0.005, 0.047, 0.47, 4.3]}}, "undoped_seebeck_coefficient_microvolt_per_K": {"600 K": -370, "900 K": -254}, "undoped_seebeck_coefficient_with_scattering_by_density_of_states_microvolt_per_K": {"600 K": -822, "900 K": -554}, "undoped_seebeck_coefficient_by_axis_microvolt_per_K": {"a": {"600 K": 327, "900 K": 331}, "b": {"600 K": -387, "900 K": -305}, "c": {"600 K": -960, "900 K": -679}}, "undoped_conductivity_over_relaxation_time_1e18_per_ohm_m_s": {"600 K": 2e-05, "900 K": 0.0027}, "undoped_conductivity_over_relaxation_time_by_axis_1e18_per_ohm_m_s": {"a": {"600 K": 1.9e-05, "900 K": 0.0025}, "b": {"600 K": 1.9e-05, "900 K": 0.0025}, "c": {"600 K": 2.2e-05, "900 K": 0.0031}}, "undoped_carriers_of_each_sign_per_cm3": {"600 K": 500000000000000.0, "900 K": 8.2e+16}, "fermi_level_below_the_valence_band_top_eV": {"300 K": [-0.12, -0.06, 0.01, 0.11], "600 K": [-0.31, -0.19, -0.07, 0.08], "900 K": [-0.52, -0.34, -0.16, 0.04]}, "conductivity_mass_in_electron_masses": {"300 K": [1.6, 1.6, 1.7, 2.1], "600 K": [2.1, 2.1, 2.1, 2.4], "900 K": [2.5, 2.5, 2.5, 2.8]}, "seebeck_mass_in_electron_masses": {"300 K": [2.6, 2.6, 2.8, 3.3], "600 K": [3.0, 3.0, 3.0, 3.0], "900 K": [2.9, 2.9, 2.9, 2.8]}, "highest_power_factor_over_relaxation_time_1e10_W_per_m_K2_s": {"300 K": 12, "600 K": 26, "900 K": 34}, "doping_at_that_power_factor_per_cm3": {"300 K": 5e+20, "600 K": 8e+20, "900 K": 1e+21}, "seebeck_coefficient_at_that_power_factor_microvolt_per_K": {"300 K": 132, "600 K": 166, "900 K": 183}, "gap_of_these_bands_eV": 1.34}, "structure": {"cell": {"a": 6.507, "b": 7.106, "c": 12.334}, "sites": [["Tl", "2a", 0, 0.0247, 0], ["Tl", "2b", 0.5, 0.2223, 0.3412], ["P", "2a", 0, 0.3483, 0.8313], ["P", "2a", 0, 0.3521, 0.2992], ["P", "2a", 0, 0.3877, 0.1266], ["P", "2b", 0.5, 0.1805, 0.9817], ["P", "2b", 0.5, 0.352, 0.834], ["P", "2b", 0.5, 0.3851, 0.1125], ["P", "4c", 0.2499, 0.2248, 0.7329], ["P", "4c", 0.2466, 0.4107, 0.5833]], "relaxed_in": "r²SCAN", "starting_structure": "a measured one from the Crystallography Open Database"}, "ground_state": {"method": "r²SCAN", "program": "dft", "energy_above_hull_meV_per_atom": 0, "magnetic_order": "none"}, "notes_on_the_results": {"notes": ["The undoped crystal's own electrons and holes change the coefficient by 10 μV/K or more up to 10¹⁸ per cm³ at 900 K, and the second set's often at heavier doping and lower temperature too. Those values hang on the gap, and on giving electrons and holes the same relaxation time. r²SCAN usually makes a gap too narrow. HSE06 gives these bands a gap of 1.67 eV.", "The bands have a gap of 1.34 eV, against a gap of 1.40 eV without spin–orbit coupling.", "The sums count the calculated bands' states within 1.2 eV of the band edges, with BoltzTraP2's limit on the Fermi function's argument (fd._FD_XMAX) set to 60. For the second set, our script finds the mean squared velocity at each energy in bins of 0.005 meV, on up to eight randomly shifted k-meshes.", "BoltzTraP2 interpolated the bands from 801 k-points that symmetry leaves distinct, and misses further points near the edges by about 2 meV. The crystal's lattice planes lie up to 12.3 Å apart, so each k-point near a band edge was put on a line of 16 across the zone, at right angles to those planes. As a check, the sums were repeated with lines of half as many, and with a Fourier series that is smoother from one line to the next, each time with other random shifts. That changes the given tables of Seebeck coefficients and conductivities by 5% or less, with a coefficient's size taken as at least 86 μV/K and at most 500.", "The undoped values hang on the gap, and the coefficient above all on the assumption that electrons and holes have the same relaxation time. At 600 and 900 K they hold only for a perfect crystal, since a real one's defects can outnumber so few carriers. At 300 K so few carriers cross the gap that they aren't given.", "The highest power factor is sought among the dopings of 10¹⁷ to 10²¹ per cm³ that give the coefficient the carriers' own sign, and leave the Fermi level within 0.5 eV of the gap. At 900 K it is still rising at one of those limits.", "The remaining notes are on the crystal's structure and ground state.", "Its volume ends 5% larger than in the measured structure from which it began, which is beyond the usual error."]}, "run_times": {"this_property": ["r²SCAN+SOC single point with band energies, 3 runs (24 atoms, 18 k-points): from 66 s (bands at 24 k-points) to 3.5 min (bands at 123 k-points) on 16 vCPUs, summing to 6.2 min.", "r²SCAN+SOC single point with band energies, 3 runs (24 atoms, 18 k-points): from 2.6 min (bands at 189 k-points) to 8.7 min (bands at 190 k-points) on 16 vCPUs (Intel Xeon), summing to 15 min.", "BoltzTraP2, band interpolation and Boltzmann transport, 3 runs (24 atoms, 36 bands): from 22 s (418 irreducible k-points) to 31 s (801 irreducible k-points) on 4 vCPUs (AMD EPYC), summing to 84 s.", "Together these used 5.8 vCPU-hours."]}}